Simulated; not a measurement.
{"material": "amorphous Si₇₄H₂₀N₆ at 2.265 g/cm³", "nominal_atomic_percent": {"H": 20.0, "N": 6.0, "Si": 74.0}, "how_its_cells_were_made": "Learned potentials (NEPs) cooled 6 melts of about 115 atoms (starting temperature 2100 to 2300 K) at 19 to 300 K/ps, at the stated density. Of several coolings of each, the amorphous one of lowest energy was annealed by the learned potential PET-MAD. The amorphous ones were 5 from NEP89 and 1 from the NEP fitted to PBEsol. VASP, in r²SCAN+rVV10 without spin, then relaxed each glass's atoms at 0 K. Springs hindered gas molecules from forming while it was hot. The density is an input. So fast a quench leaves far more dangling bonds than a real film has, and the composition may really crystallise or unmix.", "cell": "Number 1 of 6. One cell's values scatter about the glass's.", "atoms_in_the_cell": {"H": 23, "N": 7, "Si": 85}, "structure": {"method": "A learned potential's quench, last relaxed in r²SCAN+rVV10 by our DFT code.", "cubic_cell_side_angstrom": 12.252, "positions_angstrom": {"H": [[7.13, 7.32, 10.19], [4.92, 6.88, 0.06], [5.68, 8.1, 7.95], [3.73, 3.66, 3.76], [1.01, 6.48, 3.88], [1.06, 5.9, 6.05], [5.36, 4.37, 4.98], [1.37, 8.46, 6.5], [3.88, 5.69, 3.95], [1.59, 3.69, 6.85], [5.5, 8.32, 10.99], [6.07, 5.19, 7.52], [2.59, 7.25, 4.92], [4.4, 7.03, 9.37], [6.87, 9.48, 9.5], [9.2, 4.02, 9.52], [0.18, 6.99, 7.74], [5.86, 6.94, 6.16], [9.22, 3.7, 7.16], [3.83, 5.21, 6.69], [8.22, 6.93, 7.08], [2.23, 7.78, 7.93], [7.67, 5.55, 8.71]], "N": [[3.74, 7.71, 2.52], [6.13, 3.79, 4.66], [6.87, 1.17, 5.38], [11.75, 8.55, 4.7], [5.63, 1.69, 2.79], [9.41, 8.12, 3.43], [11.5, 4.54, 8.25]], "Si": [[1.87, 8.1, 9.34], [0.94, 6.31, 0.33], [4.43, 9.14, 1.74], [9.35, 2.1, 11.83], [11.02, 5.63, 11.95], [1.31, 4.44, 1.74], [5.62, 11.09, 7.1], [5.73, 2.09, 4.48], [1.79, 1.6, 4.39], [8.88, 0.63, 7.48], [2.42, 10.33, 4.57], [9.23, 0.45, 2.98], [9.61, 2.4, 1.83], [11.66, 10.58, 7.49], [9.12, 5.9, 1.02], [2.38, 12.04, 2.89], [10.02, 8.62, 4.96], [0.56, 9.45, 5.74], [6.07, 0.43, 10.53], [0.22, 9.79, 9.53], [11.35, 3.39, 11.43], [4.71, 0.26, 2.34], [11.34, 11.84, 3.6], [9.28, 10.62, 7.87], [8.69, 10.42, 5.61], [6.99, 2.3, 11.65], [0.79, 8.45, 1.42], [0.97, 11.84, 10.57], [5.64, 9.4, 8.68], [9.15, 9.12, 2.01], [6.0, 8.94, 12.23], [8.04, 6.16, 10.01], [3.75, 1.54, 5.65], [10.12, 0.24, 10.77], [7.22, 10.96, 11.78], [2.4, 10.19, 1.29], [4.02, 5.65, 9.77], [5.87, 10.61, 2.99], [4.68, 2.34, 7.65], [1.01, 2.56, 0.39], [11.36, 3.52, 4.83], [4.09, 4.19, 1.06], [11.7, 11.79, 0.11], [3.5, 11.56, 6.21], [7.91, 11.08, 1.88], [4.46, 0.43, 12.25], [3.2, 11.53, 8.47], [11.1, 9.54, 0.7], [3.5, 8.19, 4.23], [7.43, 4.74, 3.98], [8.49, 0.56, 5.15], [2.25, 3.78, 3.78], [11.65, 3.23, 2.52], [0.02, 7.48, 3.41], [10.06, 3.57, 8.39], [4.71, 4.65, 7.77], [11.18, 6.27, 8.07], [6.57, 0.98, 7.14], [9.57, 6.81, 6.44], [2.96, 11.06, 11.5], [3.22, 2.37, 11.76], [6.46, 10.01, 5.19], [10.13, 6.52, 3.07], [6.61, 6.75, 3.14], [4.43, 6.08, 2.61], [5.95, 2.82, 1.48], [8.97, 10.51, 10.23], [11.86, 1.25, 5.22], [1.3, 1.6, 9.1], [10.64, 9.03, 10.75], [5.7, 7.87, 5.0], [3.63, 1.4, 9.46], [0.25, 0.86, 1.91], [5.12, 5.49, 11.78], [1.08, 4.47, 5.68], [10.26, 6.84, 10.12], [10.59, 1.39, 8.78], [3.61, 9.62, 9.78], [7.57, 7.65, 1.16], [0.02, 0.59, 7.4], [1.73, 5.9, 10.33], [7.27, 4.66, 11.64], [7.97, 3.99, 1.87], [9.57, 5.08, 4.85], [0.35, 3.93, 9.51]]}}, "density": {"method": "It's an input.", "g_per_cm3": 2.27}, "pressure": {"method": "The static pressure at that density, in r²SCAN+rVV10 by our DFT code.", "known_error": "It was within 1.5 GPa of VASP's in 19 films. It depends on the quench, and isn't a prediction of a deposited film's stress.", "gpa": 2.0}, "thermal_conductivity": {"method": "Calculated by the harmonic theory of Allen and Feldman, in r²SCAN+rVV10 without spin, by our plane-wave PAW DFT code. That relaxed the cell's atoms again at its volume, to 0.003 eV/Å, and found its force constants by perturbation theory, at 500 eV and the k-point (¼, ¼, ¼). They were interpolated to 4×4×4 wavevectors. The long-ranged forces of the Born charges are left out in this cell, where the filled and empty levels at that k-point, which may be a defect's, lie within 0.5 eV, and the levels there are smeared by 0.05 eV. A mode's diffusivity sums its couplings to the others by the heat flux, and we gave that sum's delta function a Gaussian's standard deviation of 1.1 meV, which is four spacings of the lower half of the modes. The modes have Bose–Einstein statistics, and the structure is frozen at every temperature. Anharmonicity, the long free paths of sound waves, any electrons' heat and a film's interfaces are left out.", "known_error": "It failed its check, and can read far too low. For 17 films of silicon nitride, silicon and carbon at room temperature, it gave a median 0.7 of the measured value, and 0.4 to 1.0 for eight in ten. It told them apart no better than one constant does. Hydrogenated silicon came out at a third of the measured value, and a bulk diamond-like carbon at under a tenth. Three carbon films read 0.8 to 1.5 at room temperature, and 0.4 to 0.9 at 100 K.", "at_300_k_w_per_m_k": 0.575, "along_x_y_and_z_at_300_k_w_per_m_k": [0.544, 0.608, 0.574], "by_temperature_w_per_m_k": {"100 K": 0.358, "150 K": 0.459, "200 K": 0.518, "250 K": 0.553, "300 K": 0.575, "400 K": 0.601, "500 K": 0.613, "600 K": 0.621}}, "run_times": ["r²SCAN+rVV10 relaxation, perturbation theory and Allen–Feldman sums in our DFT code (115 atoms): 1,757 s on 16 vCPUs (AMD EPYC)."]}